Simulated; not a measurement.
{"material": "amorphous Sb₂₀Ge₁₄Se₆₆", "nominal_atomic_percent": {"Ge": 14.0, "Sb": 20.0, "Se": 66.0}, "how_its_cells_were_made": "A learned potential (a NEP) cooled 6 melts of about 100 atoms (starting temperature 1200 K) at 0.7 K/ps, under 0.3 GPa, and another, PET-MAD, annealed them. VASP, in r²SCAN+rVV10 without spin, then relaxed each glass's atoms and volume at 0 K. The melts were cooled under a load, which was chosen to bring six trial glasses near their measured densities. So fast a quench leaves more disorder than a real glass has, and the composition may really crystallise or unmix.", "cell": "Number 3 of 6. One cell's values scatter about the glass's.", "atoms_in_the_cell": {"Ge": 14, "Sb": 20, "Se": 66}, "structure": {"method": "A learned potential's quench, last relaxed in r²SCAN+rVV10 by our DFT code.", "cubic_cell_side_angstrom": 14.367, "positions_angstrom": {"Ge": [[5.56, 14.29, 3.63], [9.53, 11.07, 0.72], [0.63, 9.51, 5.93], [1.67, 8.13, 8.49], [13.66, 0.62, 4.15], [6.06, 0.17, 9.19], [12.1, 8.9, 14.3], [0.4, 6.4, 1.08], [6.26, 2.05, 0.5], [0.35, 2.19, 11.89], [10.84, 4.46, 7.68], [12.82, 12.28, 1.44], [11.63, 10.63, 11.02], [8.32, 8.98, 10.92]], "Sb": [[0.47, 3.93, 3.51], [8.24, 12.21, 8.8], [7.35, 3.57, 6.59], [6.92, 10.66, 2.61], [2.88, 13.01, 12.37], [7.27, 6.05, 12.33], [3.94, 8.14, 0.55], [4.01, 11.34, 9.45], [7.87, 6.9, 3.66], [8.33, 0.95, 12.06], [4.38, 3.62, 10.86], [11.32, 5.63, 2.49], [3.95, 3.7, 4.65], [11.79, 1.91, 10.02], [2.26, 0.44, 5.92], [10.19, 3.17, 0.15], [9.26, 8.95, 6.84], [3.71, 9.69, 3.87], [0.27, 4.8, 9.28], [12.23, 11.47, 7.3]], "Se": [[1.33, 10.71, 4.07], [8.21, 1.15, 9.46], [2.46, 13.37, 9.83], [12.26, 13.12, 3.6], [2.27, 1.32, 12.9], [12.83, 12.65, 10.8], [5.21, 1.54, 5.37], [6.95, 8.21, 1.61], [5.77, 4.31, 1.13], [1.11, 4.15, 0.95], [9.55, 7.06, 10.84], [11.61, 9.53, 8.93], [1.18, 10.45, 8.13], [8.49, 1.35, 0.94], [12.64, 1.56, 12.71], [11.11, 12.6, 14.19], [5.8, 1.58, 12.54], [9.71, 11.53, 6.34], [12.69, 9.36, 5.61], [4.73, 0.52, 1.48], [3.43, 7.32, 9.87], [10.37, 7.73, 3.58], [12.56, 2.6, 3.39], [5.54, 5.33, 5.87], [1.56, 0.88, 3.4], [1.39, 7.96, 14.05], [9.34, 11.07, 11.6], [0.67, 4.58, 11.86], [7.4, 9.59, 8.69], [9.56, 10.89, 3.05], [13.99, 0.29, 6.45], [8.91, 0.97, 5.12], [12.27, 5.81, 6.35], [3.05, 5.21, 8.76], [13.06, 9.13, 12.16], [7.33, 11.72, 0.23], [3.13, 10.24, 11.56], [9.14, 5.38, 0.98], [0.06, 1.75, 9.52], [6.11, 12.69, 10.78], [10.97, 2.2, 7.28], [3.37, 7.2, 2.87], [4.47, 1.85, 8.84], [4.78, 5.23, 13.58], [14.02, 7.29, 9.33], [2.34, 3.04, 6.6], [1.94, 7.51, 6.19], [11.28, 13.48, 9.19], [12.49, 6.47, 0.12], [9.78, 8.83, 14.29], [6.29, 13.2, 7.24], [9.3, 3.35, 12.07], [7.14, 8.81, 5.32], [6.43, 4.97, 10.1], [6.33, 8.53, 12.1], [4.1, 12.67, 4.36], [0.64, 11.98, 13.18], [3.88, 10.63, 1.47], [13.17, 9.93, 1.78], [7.9, 13.82, 3.63], [11.86, 4.7, 9.88], [0.32, 13.46, 0.65], [14.1, 4.39, 6.57], [8.77, 5.63, 7.45], [14.11, 6.56, 3.38], [8.59, 3.18, 4.31]]}}, "density": {"method": "The volume that VASP's r²SCAN+rVV10 gave after the learned potential's quench.", "known_error": "It was about 4% under the measured density in 32 chalcogenide glasses and films.", "g_per_cm3": 4.85}, "thermal_conductivity": {"method": "Calculated by the harmonic theory of Allen and Feldman, in r²SCAN+rVV10 without spin, by our plane-wave PAW DFT code. That relaxed the cell's atoms again at its volume, to 0.003 eV/Å, and found its force constants by perturbation theory, at 300 eV and Γ. They were interpolated to 4×4×4 wavevectors. The long-ranged forces of the Born charges are left out in this cell, where the filled and empty levels at that k-point, which may be a defect's, lie within 0.5 eV, and the levels there are smeared by 0.05 eV. A mode's diffusivity sums its couplings to the others by the heat flux, and we gave that sum's delta function a Gaussian's standard deviation of 0.37 meV, which is four spacings of the lower half of the modes. The modes have Bose–Einstein statistics, and the structure is frozen at every temperature. Anharmonicity, the long free paths of sound waves, any electrons' heat and a film's interfaces are left out.", "known_error": "It usually reads low, and it failed its check on changes. For about 35 chalcogenide glasses and films at room temperature, it gave a median of about 0.75 of the measured value, and 0.6 to 1.15 for eight in ten. Most bulk selenides read about 0.7, as did Ge₂Sb₂Te₅, the best-measured film, while one laboratory's films and two Te-rich glasses mostly read high. It followed the changes among bulk Ge–Ga–Se glasses, but among like tellurides it did worse than assuming none. Other temperatures are unchecked, and many such glasses soften or crystallise below 600 K.", "at_300_k_w_per_m_k": 0.148, "along_x_y_and_z_at_300_k_w_per_m_k": [0.154, 0.164, 0.126], "by_temperature_w_per_m_k": {"100 K": 0.136, "150 K": 0.143, "200 K": 0.146, "250 K": 0.147, "300 K": 0.148, "400 K": 0.149, "500 K": 0.149, "600 K": 0.149}}, "run_times": ["r²SCAN+rVV10 relaxation, perturbation theory and Allen–Feldman sums in our DFT code (100 atoms): 1,061 s on 16 vCPUs (AMD EPYC)."]}